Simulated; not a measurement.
{"formula": "RbAgPu2Br8", "space_group": "P2/m", "property": "band gap", "method": {"name": "HSE06, without phonons or spin–orbit coupling", "program": "dft", "known_error": "We have no test on such magnets, and in our tests on four magnetic dioxides of actinides HSE06 missed the measured gap by 0.3 eV on average."}, "notes": ["Spin–orbit coupling, which is left out, splits a partly filled f shell, and may change this gap markedly.", "Coordinates of k are in the reciprocal axes of the conventional cell.", "The remaining notes are on the crystal's structure and ground state.", "A partly filled 5f shell has several states in r²SCAN, and a calculation can end in one that is up to 0.1 eV per atom above the lowest, with another gap and another ranking of the magnetic orders.", "r²SCAN puts the filled 5f levels of plutonium too high and the empty ones too low, so the real gap may be much wider than r²SCAN's, as it was by 1.5 to 2 eV in our tests of three dioxides.", "r²SCAN+rVV10 can choose the wrong magnetic order, or give one to a crystal that really has none."], "caution": "The crystal's structure or ground state is in some doubt; see the notes after the results.", "structure": {"cell": {"a": 6.823, "b": 8.953, "c": 6.902, "beta": 94.16}, "sites": [["Rb", "1a", 0, 0, 0], ["Ag", "1b", 0, 0.5, 0], ["Pu", "2l", 0.5, 0.2597, 0.5], ["Br", "2m", 0.2703, 0, 0.6144], ["Br", "2n", 0.2602, 0.5, 0.6415], ["Br", "4o", 0.265, 0.2838, 0.149]], "relaxed_in": "r²SCAN+rVV10", "starting_structure": "a calculated one from the Alexandria database"}, "values": {"band_gap_eV": 3.04, "gap_type": "indirect", "valence_top_at": "Γ", "conduction_bottom_at": "zone-boundary point k = (0.5, 0, 0)", "least_direct_gap_eV": 3.07, "least_direct_gap_at": "Γ", "band_gap_with_spin_orbit_eV": null}, "ground_state": {"method": "r²SCAN+rVV10", "program": "dft", "energy_above_hull_meV_per_atom": 85, "band_gap_eV": 1.06, "band_gap_with_spin_orbit_eV": 0.87, "magnetic_order": "antiferromagnetic", "kind_of_order_is_decided_in_this_method": false}, "notes_on_the_results": {"notes": ["HSE06 with spin–orbit coupling isn't set up here for magnets. The change that the coupling makes in r²SCAN+rVV10 would leave a gap of 2.86 eV, but what it does to this partly filled shell there needn't hold in HSE06.", "The remaining notes are on the crystal's structure and ground state.", "The ground state's moments on plutonium are the spins alone, without the orbital moments that spin–orbit coupling brings. The real moments on plutonium, and their order, may be quite different, or they may vanish.", "The magnetic order is undecided, since the lowest states are too close to rank with confidence.", "The gap depends on the order: in r²SCAN+rVV10 and on the same k-points, another state, with a net moment of 10.0 μB per formula unit, has a gap that is 0.17 eV narrower."]}, "run_times": {"this_property": ["HSE06 single point with band energies, 2 runs (12 atoms, 20 k-points, bands at 6 k-points, spin-polarised): 11 to 34 min each on 16 vCPUs (Intel Xeon).", "PBEsol+U single point, 2 runs (12 atoms, 8 k-points, spin-polarised): 38 to 65 s each on 4 vCPUs (Intel Xeon).", "PBEsol+U search for the lowest filling of the orbitals (12 atoms, 8 k-points, spin-polarised, light settings): 3.4 min on 4 vCPUs (Intel Xeon).", "Together these used 12 vCPU-hours."]}}